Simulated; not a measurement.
{"formula": "Mo3Fe8Ru", "space_group": "P3m1", "property": "a calculation that gave no result", "of": {"calculation": "magnetocrystalline anisotropy", "settings": {"functional": "r2SCAN", "self-consistent": false}}, "method": {"name": "magnetocrystalline anisotropy, for the crystal as relaxed in r²SCAN", "program": "dft"}, "notes": ["The remaining notes are on the crystal's structure and ground state.", "r²SCAN puts the magnetic metals Cr, Fe and Co too low in energy beside many of their compounds, so one that has been made can seem unstable, most of all where that element is among its competing phases.", "r²SCAN can give a metal moments that are too large, or that the real one lacks, and can choose the wrong order."], "caution": "The crystal's structure or ground state is in some doubt; see the notes after the results.", "structure": {"cell": {"a": 4.796, "c": 7.771}, "sites": [["Mo", "1a", 0, 0, 0], ["Mo", "1a", 0, 0, 0.3731], ["Mo", "1b", "1/3", "2/3", 0.4987], ["Fe", "1c", "2/3", "1/3", 0.4358], ["Fe", "1c", "2/3", "1/3", 0.9362], ["Fe", "3d", 0.4968, 0.5032, 0.1846], ["Fe", "3d", 0.8363, 0.1637, 0.6883], ["Ru", "1b", "1/3", "2/3", 0.8774]], "relaxed_in": "r²SCAN", "starting_structure": "a calculated one from the Alexandria database"}, "ground_state": {"method": "r²SCAN", "program": "dft", "energy_above_hull_meV_per_atom": 155, "magnetic_order": "ferromagnetic"}, "notes_on_the_results": {"notes": ["The anisotropy is not settled, since the finest k-mesh gives K = 0.73 MJ/m³, but only to within about 0.50. Spin–orbit coupling is added to the collinear state by second variation. In r²SCAN the spin moments within atomic spheres are Mo1 −0.38, Mo2 0.24, Mo3 −0.06, Fe1 2.77, Fe2 2.68, Fe3 2.70, Fe4 2.75, Ru 1.00 μB. The net spin moment gives μ₀M = 1.63 T. The magnetic atoms are taken to be those of Fe1, Fe2, Fe3 and Fe4. The finest k-mesh has 7,776 points, with 93 empty bands and a smearing of 0.1 eV.", "The remaining notes are on the crystal's structure and ground state.", "The ground state leaves out spin–orbit coupling, which is strong on Ru, and can change or remove the moments, and with them the order and any gap."]}, "run_times": {"this_calculation": ["r²SCAN single point with force-theorem magnetic anisotropy, 3 runs (12 atoms, 288 k-points, spin-polarised): from 78 s to 9.0 min (7,776-point k-mesh for the non-self-consistent bands) on 16 vCPUs (AMD EPYC), summing to 14 min.", "pymatgen, Ewald sums of magnetic dipoles: 1 s on 4 vCPUs (AMD EPYC).", "Together these used 3.7 vCPU-hours."]}}